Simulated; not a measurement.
{"formula": "Ag2SeO4", "space_group": "Fddd", "property": "infrared spectrum", "method": {"name": "r²SCAN, from the harmonic vibrations at Γ and the Born charges", "program": "dft", "known_error": "In our tests of r²SCAN on 200 measured infrared and Raman lines of 41 crystals, half of the frequencies were within 1.6% and nine in ten within 7%, soft ones worst, but no intensity was compared with a measurement."}, "notes": ["By symmetry, the optical modes are 4Ag + 6B1g + 5B2g + 6B3g, seen in Raman spectra alone; 5B1u + 4B2u + 5B3u, seen in infrared spectra alone; and 4Au, seen in neither.", "The lines are at their harmonic, transverse frequencies. Stability away from Γ wasn't calculated. Intensities are areas, averaged over directions and for a mole of the formula as it's written. A relative one has the largest as 100, and is null where symmetry forbids the line. Brackets give the direction of the field that is absorbed. Only the main shares of the kinetic energy are given. A line with no motion named may still stretch bonds.", "The remaining notes are on the crystal's structure and ground state.", "r²SCAN puts Cu's and Ag's filled d levels too high, so such a compound's gap is typically 0.8 to 1.5 eV too narrow, and can close."], "caution": "Some of these results are doubtful; see the notes after them.", "values": {"infrared_active_lines": 14, "strongest_line_cm-1": 804, "its_intensity_km_per_mol": 582, "total_intensity_km_per_mol": 2493, "highest_polar_longitudinal_frequency_cm-1": 853, "lines": [{"frequency_cm-1": 34, "symmetry": "B1g", "relative_intensity": null, "raman_active": true, "kinetic_energy": "Ag 70%, Se 16%"}, {"frequency_cm-1": 34, "symmetry": "B3g", "relative_intensity": null, "raman_active": true, "kinetic_energy": "Ag 92%"}, {"frequency_cm-1": 41, "symmetry": "B3u (∥ a)", "relative_intensity": 2, "raman_active": false, "kinetic_energy": "Ag 68%, O 24%"}, {"frequency_cm-1": 45, "symmetry": "B2g", "relative_intensity": null, "raman_active": true, "kinetic_energy": "Ag 82%"}, {"frequency_cm-1": 50, "symmetry": "B1g", "relative_intensity": null, "raman_active": true, "kinetic_energy": "O 93%", "motion": "turns SeO₄ groups"}, {"frequency_cm-1": 64, "symmetry": "Au", "relative_intensity": null, "raman_active": false, "kinetic_energy": "Ag 100%"}, {"frequency_cm-1": 64, "symmetry": "Ag", "relative_intensity": null, "raman_active": true, "kinetic_energy": "Ag 100%"}, {"frequency_cm-1": 71, "symmetry": "B3g", "relative_intensity": null, "raman_active": true, "kinetic_energy": "Ag 69%, O 16%"}, {"frequency_cm-1": 77, "symmetry": "B1u (∥ c)", "relative_intensity": 0, "raman_active": false, "kinetic_energy": "Ag 95%"}, {"frequency_cm-1": 86, "symmetry": "B2u (∥ b)", "relative_intensity": 14, "raman_active": false, "kinetic_energy": "O 41%, Ag 35%, Se 24%"}, {"frequency_cm-1": 92, "symmetry": "B1u (∥ c)", "relative_intensity": 1, "raman_active": false, "kinetic_energy": "O 87%", "motion": "turns SeO₄ groups"}, {"frequency_cm-1": 92, "symmetry": "B1g", "relative_intensity": null, "raman_active": true, "kinetic_energy": "Ag 89%"}, {"frequency_cm-1": 100, "symmetry": "B3u (∥ a)", "relative_intensity": 14, "raman_active": false, "kinetic_energy": "Ag 50%, O 28%, Se 22%"}, {"frequency_cm-1": 101, "symmetry": "B2g", "relative_intensity": null, "raman_active": true, "kinetic_energy": "O 76%, Se 18%", "motion": "turns SeO₄ groups"}, {"frequency_cm-1": 137, "symmetry": "B3g", "relative_intensity": null, "raman_active": true, "kinetic_energy": "Se 41%, O 35%, Ag 24%", "motion": "shifts SeO₄ groups"}, {"frequency_cm-1": 149, "symmetry": "B2g", "relative_intensity": null, "raman_active": true, "kinetic_energy": "O 62%, Se 27%", "motion": "stretches Ag–O"}, {"frequency_cm-1": 178, "symmetry": "B1u (∥ c)", "relative_intensity": 11, "raman_active": false, "kinetic_energy": "Se 36%, Ag 35%, O 29%", "motion": "stretches Ag–O"}, {"frequency_cm-1": 189, "symmetry": "B2u (∥ b)", "relative_intensity": 3, "raman_active": false, "kinetic_energy": "O 88%", "motion": "turns SeO₄ groups"}, {"frequency_cm-1": 192, "symmetry": "B1g", "relative_intensity": null, "raman_active": true, "kinetic_energy": "Se 39%, Ag 34%, O 27%", "motion": "shifts SeO₄ groups"}, {"frequency_cm-1": 198, "symmetry": "B3u (∥ a)", "relative_intensity": 0, "raman_active": false, "kinetic_energy": "O 79%, Ag 20%", "motion": "turns SeO₄ groups"}, {"frequency_cm-1": 223, "symmetry": "B3g", "relative_intensity": null, "raman_active": true, "kinetic_energy": "O 86%", "motion": "turns SeO₄ groups"}, {"frequency_cm-1": 292, "symmetry": "Ag", "relative_intensity": null, "raman_active": true, "kinetic_energy": "O 100%", "motion": "bends SeO₄ groups"}, {"frequency_cm-1": 302, "symmetry": "Au", "relative_intensity": null, "raman_active": false, "kinetic_energy": "O 100%", "motion": "bends SeO₄ groups"}, {"frequency_cm-1": 341, "symmetry": "Ag", "relative_intensity": null, "raman_active": true, "kinetic_energy": "O 100%", "motion": "bends SeO₄ groups"}, {"frequency_cm-1": 359, "symmetry": "B3u (∥ a)", "relative_intensity": 19, "raman_active": false, "kinetic_energy": "O 73%, Se 25%", "motion": "bends SeO₄ groups"}, {"frequency_cm-1": 368, "symmetry": "B3g", "relative_intensity": null, "raman_active": true, "kinetic_energy": "O 77%, Se 23%", "motion": "bends SeO₄ groups"}, {"frequency_cm-1": 385, "symmetry": "B2u (∥ b)", "relative_intensity": 41, "raman_active": false, "kinetic_energy": "O 75%, Se 25%", "motion": "bends SeO₄ groups"}, {"frequency_cm-1": 393, "symmetry": "B1u (∥ c)", "relative_intensity": 31, "raman_active": false, "kinetic_energy": "O 83%, Se 16%", "motion": "bends SeO₄ groups"}, {"frequency_cm-1": 397, "symmetry": "Au", "relative_intensity": null, "raman_active": false, "kinetic_energy": "O 100%", "motion": "bends SeO₄ groups"}, {"frequency_cm-1": 407, "symmetry": "B2g", "relative_intensity": null, "raman_active": true, "kinetic_energy": "O 77%, Se 22%", "motion": "bends SeO₄ groups"}, {"frequency_cm-1": 414, "symmetry": "B1g", "relative_intensity": null, "raman_active": true, "kinetic_energy": "O 86%", "motion": "bends SeO₄ groups"}, {"frequency_cm-1": 790, "symmetry": "Au", "relative_intensity": null, "raman_active": false, "kinetic_energy": "O 100%", "motion": "stretches Se–O symmetrically"}, {"frequency_cm-1": 801, "symmetry": "Ag", "relative_intensity": null, "raman_active": true, "kinetic_energy": "O 100%", "motion": "stretches Se–O symmetrically"}, {"frequency_cm-1": 804, "symmetry": "B1u (∥ c)", "relative_intensity": 100, "raman_active": false, "kinetic_energy": "O 78%, Se 22%", "motion": "stretches Se–O antisymmetrically"}, {"frequency_cm-1": 805, "symmetry": "B2u (∥ b)", "relative_intensity": 99, "raman_active": false, "kinetic_energy": "O 78%, Se 22%", "motion": "stretches Se–O antisymmetrically"}, {"frequency_cm-1": 806, "symmetry": "B3u (∥ a)", "relative_intensity": 92, "raman_active": false, "kinetic_energy": "O 78%, Se 22%", "motion": "stretches Se–O antisymmetrically"}, {"frequency_cm-1": 808, "symmetry": "B3g", "relative_intensity": null, "raman_active": true, "kinetic_energy": "O 80%, Se 20%", "motion": "stretches Se–O antisymmetrically"}, {"frequency_cm-1": 835, "symmetry": "B2g", "relative_intensity": null, "raman_active": true, "kinetic_energy": "O 79%, Se 21%", "motion": "stretches Se–O antisymmetrically"}, {"frequency_cm-1": 835, "symmetry": "B1g", "relative_intensity": null, "raman_active": true, "kinetic_energy": "O 78%, Se 22%", "motion": "stretches Se–O antisymmetrically"}]}, "structure": {"origin_choice": 2, "cell": {"a": 5.818, "b": 11.063, "c": 12.824}, "sites": [["Ag", "16f", 0.125, 0.427, 0.125], ["Se", "8a", 0.125, 0.125, 0.125], ["O", "32h", 0.0347, 0.2856, 0.4492]], "relaxed_in": "r²SCAN", "starting_structure": "a measured one from the Crystallography Open Database"}, "ground_state": {"method": "r²SCAN", "program": "dft", "energy_above_hull_meV_per_atom": 0, "magnetic_order": "none"}, "notes_on_the_results": {"notes": ["The second strongest line, at 805 cm⁻¹, is 99% as strong as the strongest, so a small error could make them change places.", "The Born charges, as means over directions and each element's atoms, are 1.39 for Ag, 3.37 for Se and −1.54 for O.", "The remaining notes are on the crystal's structure and ground state.", "Its cell's b ends 6% longer than in the measured structure from which it began, which is beyond the usual error."]}, "run_times": {"this_property": ["r²SCAN DFPT Γ-point phonons, permittivity and Born charges with their ground state (14 atoms, 108 k-points, further k-points of its own for the field's response): 81 s on 16 vCPUs (AMD EPYC)."]}}